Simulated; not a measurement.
{"material": "amorphous Al₅₇Si₄₃ oxynitride with 49% N", "nominal_atomic_percent": {"Al": 23.97, "N": 28.39, "O": 29.55, "Si": 18.09}, "how_its_cells_were_made": "The learned potential PET-MAD-S 1.6 cooled 6 melts of about 101 atoms (starting temperature 4000 to 4400 K) at 87 to 97 K/ps, with its pressure corrected to DFT's, to 45% of their starting temperature, and then to 300 K in a few ps. VASP, in r²SCAN+rVV10 without spin, then relaxed each glass's atoms and volume at 0 K. Springs kept the hot anions from pairing. So fast a quench leaves more disorder than a real glass has, and the composition may really crystallise or unmix.", "cells": 6, "density": {"method": "The volume that VASP's r²SCAN+rVV10 gave after the learned potential's quench.", "known_error": "It was 4% from the measured density (root mean square) in 45 oxide glasses and dense films.", "g_per_cm3": 3.04}, "thermal_conductivity": {"method": "Calculated by the harmonic theory of Allen and Feldman, in r²SCAN+rVV10 without spin, by our plane-wave PAW DFT code. That relaxed each cell's atoms again at its volume, to 0.003 eV/Å, and found its force constants by perturbation theory, at 500 eV and Γ. They were interpolated to 4×4×4 wavevectors, with the long-ranged forces of the Born charges. A mode's diffusivity sums its couplings to the others by the heat flux, and we gave that sum's delta function a Gaussian's standard deviation of 1.6 to 1.7 meV, which is four spacings of the lower half of the modes. The modes have Bose–Einstein statistics, and the structure is frozen at every temperature. Anharmonicity, the long free paths of sound waves, any electrons' heat and a film's interfaces are left out.", "known_error": "It usually reads low, and it failed its check on films. For about 55 bulk oxide glasses at room temperature, it gave a median 0.8 of the measured value, and 0.65 to 1.1 for eight in ten. About a quarter of those were measured as diffusivities, which we multiplied by our own heat capacities. For 19 oxide and nitride films the median was 0.8 too, but that range was 0.5 to 1.6, and it predicted the changes between one laboratory's films no better than assuming none. In–Zn and In–Ga–Zn oxides read 0.45 to 0.75, and no oxide of Hf or Zr could be checked. Other temperatures are nearly unchecked, and the cold values can be much lower still, as Si₃N₄'s was at 100 K.", "numerical_tests": "In tests on three to fourteen oxide cells each, other k-points, a higher cutoff or HSE06 moved the value at 300 K by under 2%. Twice the atoms moved Al₂O₃'s by 2%, and SiO₂'s by −1 ± 8%. VASP's force constants, with our own sum, agreed within 3% in two cells.", "cautions": ["Some of these results are doubtful; see the notes after them."], "at_300_k_w_per_m_k": 1.37, "its_standard_error_over_the_cells": 0.02, "by_cell_at_300_k_w_per_m_k": {"1": 1.48, "2": 1.35, "3": 1.39, "4": 1.36, "5": 1.37, "6": 1.3}, "thermal_diffusivity_at_300_k_mm2_per_s": 0.61, "by_temperature_w_per_m_k": {"100 K": 0.521, "150 K": 0.831, "200 K": 1.07, "250 K": 1.24, "300 K": 1.37, "400 K": 1.55, "500 K": 1.65, "600 K": 1.71}, "notes_on_the_results": {"cautions": ["In cells 1, 3, 4, 5 and 6, halving or doubling the Gaussian changes the value at 100 K by 11 to 17%."]}}, "minimum_thermal_conductivity": {"method": "Cahill and Pohl's formula, for comparison, with the speeds of sound from Voigt's averages of VASP's r²SCAN+rVV10 elastic constants. For those a learned potential proposed how the ions follow a strain.", "known_error": "For about 75 oxides and nitrides, the value at 300 K was a median 1.0 times the measured one, and 0.7 to 1.6 for eight in ten. Such cells' Young's moduli average about a fifth under the measured ones, so the speeds are probably a tenth low.", "longitudinal_and_transverse_speeds_km_per_s": [8.81, 4.98], "at_300_k_w_per_m_k": 1.5, "at_high_temperature_w_per_m_k": 2.1}, "thermodynamics": {"method": "Our harmonic sums over the same r²SCAN+rVV10 modes of our DFT code, at constant volume.", "known_error": "They weren't checked against measurements. They leave out anharmonicity, expansion, the glass transition and the configurational entropy.", "heat_capacity_j_per_g_k": {"100 K": 0.197, "150 K": 0.362, "200 K": 0.511, "250 K": 0.638, "300 K": 0.741, "400 K": 0.892, "500 K": 0.987, "600 K": 1.05}, "vibrational_entropy_at_300_k_j_per_k_and_mole_of_atoms": 11.8, "zero_point_energy_mev_per_atom": 100.0}, "vibrations": {"method": "Our sums over the same harmonic r²SCAN+rVV10 modes and Allen–Feldman diffusivities of our DFT code, with the cells pooled. A participation ratio is 1 where all atoms share a mode's energy equally.", "known_error": "They weren't checked against measurements. In four cells of various glasses, VASP's wavenumbers agreed within about 5 cm⁻¹ (root mean square). So small a cell describes the lowest band poorly, and overstates a localised mode's participation ratio.", "columns": ["per cent of the modes", "their mean diffusivity in mm²/s", "per cent of the conductivity at 300 K", "their mean participation ratio at Γ", "per cent of the infrared intensity at Γ, by the Born charges of every cell"], "by_wavenumber_per_cm": {"0 to 100": [1.5, 1.961, 7.8, 0.23, 0.3], "100 to 200": [8.9, 0.884, 20.5, 0.45, 1.4], "200 to 300": [13.6, 0.721, 23.7, 0.48, 2.7], "300 to 400": [14.2, 0.645, 19.8, 0.48, 6.0], "400 to 500": [11.7, 0.531, 11.7, 0.48, 7.8], "500 to 600": [10.6, 0.43, 7.2, 0.43, 10.3], "600 to 700": [10.2, 0.326, 4.3, 0.36, 14.4], "700 to 800": [8.5, 0.231, 2.0, 0.27, 16.7], "800 to 900": [7.7, 0.23, 1.4, 0.2, 15.7], "900 to 1000": [5.7, 0.233, 0.8, 0.15, 12.0], "1000 to 1100": [5.5, 0.229, 0.6, 0.14, 8.9], "1100 to 1200": [2.0, 0.18, 0.1, 0.06, 3.6], "1200 to 1300": [0.1, 0.162, 0.0, 0.03, 0.1]}}, "dielectric_response": {"method": "Perturbation theory in r²SCAN+rVV10 by our DFT code, on a shifted 2×2×2 mesh, with the ions' part from the harmonic modes at Γ. One soft mode can dominate that part in a cell, so these are medians over every cell.", "known_error": "These weren't themselves checked against measurements. In 356 oxide cells both constants were a median 2% above those of a method in VASP, whose static constant erred by about 25% against measured oxides. That one was 1.6 to 1.8 times too high for five of nine films with much La or Zr, and only 0.4 to 0.6 of the four highest measured constants, those of Nb₂O₅, SrTa₂O₆, LaLuO₃ and a bismuth borate.", "electronic_dielectric_constant": 3.43, "static_dielectric_constant": 9.03, "mean_born_charges_e": {"Al": 2.78, "N": -2.3, "O": -1.98, "Si": 3.16}}, "run_times": ["r²SCAN+rVV10 relaxation, perturbation theory with a field and Allen–Feldman sums in our DFT code, 6 runs (100 to 102 atoms): 320 to 459 s each on 16 vCPUs (AMD EPYC)."]}